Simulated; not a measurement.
{"material": "amorphous Sn₇₃Ga₁₈Ge₉ oxide", "family": "amorphous oxide semiconductors", "design": {"base": "Sn", "second": "Ga", "second_percent": 18, "third": "Ge", "third_percent": 9, "fourth": null, "fourth_percent": 0}, "nominal_atomic_percent": {"Ga": 6.19, "Ge": 3.09, "O": 65.64, "Sn": 25.09}, "method": "One cell of this glass, which learned potentials quenched from the melt and DFT then relaxed. One cell's values scatter about the glass's. Springs kept the hot anions from pairing. So fast a quench leaves more disorder than a real glass has, and the composition may really crystallise or unmix. VASP then calculated the cells in r²SCAN+rVV10 at one k-point, without spin. A cell counts as relaxed if no force is over 0.15 eV/Å. A learned potential proposes how the ions follow a strain or a field, and directions in which it slides are pinned. That can leave one cell's modulus a fifth too high. The moduli are Voigt's averages, an upper bound. Neighbours are counted within 1.32 times the cation's usual distance to its three nearest anions, and their means are over the cations. The mean bond length averages each kind of bond's median. The formation energy is from the elements' crystals and molecules, whose runs had their own cutoff and k-meshes, with no correction. The electrons' responses are plain r²SCAN's. ε∞ is from our DFT code, by perturbation theory on a 3×3×3 mesh, with the cells as VASP had relaxed them. The ions' part of κ is VASP's, with Born charges from a finite field at one k-point. The spectrum is VASP's, of independent electrons on a 3×3×3 mesh, with the empty bands raised by HSE06's shift. Tauc's line is fitted where α is 30,000 to 200,000 per cm, and no gap is given where it ends well below the cells' lowest transitions. The index is at 633 nm, from our DFT code's ε∞, with that spectrum's dispersion.", "check_against_measurements": {"summary": "Against measurements on dense films and bulk glasses of oxides and oxynitrides, this method's mean error, and its root-mean-square error in a change, were: density 1% low and 5% (45 cases); Young's modulus 18% low and 21% (29 cases); index 1% high and 3% (34 cases); dielectric constant κ 3% low and 37% (76 cases); Tauc gap 13% low and 23% (31 cases, and 1 with no value). Over amorphous materials of all sorts, they were 1% high and 2% for 50 bond lengths, and 1% high and 13% for 53 coordination numbers. No formation energy or thermal conductivity was compared. Those cases had ε∞ from VASP's finite field at one k-point, so the index and κ with our DFT code's ε∞ haven't been compared with measurements.", "properties": {"density": {"bar": "met", "least_change_taken_as_resolved": "12%"}, "Young's modulus": {"bar": "missed, with an error in a change of 21% (23% among films), against a bar of 11% and 64% for predicting no change", "least_change_taken_as_resolved": "26%"}, "refractive index": {"bar": "missed, with an error in a change of 4.1% among films, against a bar of 3.5% and 19% for predicting no change", "least_change_taken_as_resolved": "7%"}, "dielectric constant κ": {"bar": "missed, with an error in a change of 37% (45% among films), against a bar of 15% and 90% for predicting no change", "least_change_taken_as_resolved": "57%"}, "mean bond length": {"bar": "missed, with an error in a change of 2.7% among films, against a bar of 2% and 22% for predicting no change", "least_change_taken_as_resolved": "4%"}, "mean coordination number": {"bar": "missed, with an error in a change of 13% (15% among films), against a bar of 10% and 69% for predicting no change", "least_change_taken_as_resolved": "17%"}}}, "atoms_in_the_cell": {"Ga": 6, "Ge": 3, "O": 65, "Sn": 25}, "density_g_per_cm3": 6.139, "youngs_modulus_gpa": 120.009, "mean_coordination": 5.441, "mean_bond_length_angstrom": 2.019, "formation_energy_ev_per_atom": -1.766, "static_dielectric_constant": 13.391, "refractive_index": 2.074, "bulk_modulus_gpa": 102.821, "shear_modulus_gpa": 45.964, "electronic_dielectric_constant": 4.103, "hse06_gap_between_levels_at_gamma_ev": 2.443, "failures": [], "structure_from_the_learned_potential": {"cubic_cell_side_angstrom": 10.807, "positions_angstrom": {"Ga": [[7.593, 5.09, 1.726], [5.845, 10.283, 6.542], [0.709, 4.61, 8.398], [1.021, 10.132, 5.411], [7.194, 4.174, 4.938], [7.802, 8.007, 2.531]], "Ge": [[3.618, 9.287, 3.447], [10.1, 2.995, 4.281], [4.709, 4.442, 3.207]], "O": [[0.095, 2.801, 10.446], [7.115, 0.858, 2.636], [6.378, 1.136, 7.623], [4.669, 0.638, 5.585], [1.012, 2.891, 7.697], [10.089, 5.977, 6.248], [7.251, 5.901, 5.657], [6.878, 5.914, 8.672], [4.616, 8.869, 4.806], [2.863, 1.104, 0.149], [1.591, 0.471, 6.63], [6.494, 4.324, 3.085], [3.327, 9.425, 10.126], [1.748, 5.593, 7.028], [8.945, 10.463, 7.296], [3.666, 1.606, 8.483], [0.262, 7.303, 3.52], [5.833, 0.628, 0.185], [9.295, 1.74, 8.423], [2.246, 8.344, 7.759], [0.985, 8.276, 1.098], [0.799, 0.413, 9.394], [0.598, 6.403, 9.126], [4.596, 6.891, 6.971], [5.622, 8.01, 9.895], [10.737, 8.746, 6.177], [3.627, 8.364, 1.989], [9.632, 4.51, 8.745], [3.697, 6.551, 10.385], [7.945, 3.641, 6.641], [1.158, 10.753, 1.744], [6.588, 8.801, 1.368], [6.305, 5.761, 0.592], [9.06, 9.32, 1.899], [1.951, 9.299, 4.01], [7.002, 3.136, 9.619], [4.931, 4.136, 7.784], [8.391, 8.002, 4.369], [10.222, 2.393, 2.669], [8.935, 4.343, 4.15], [7.369, 0.242, 5.336], [0.793, 5.527, 0.905], [8.919, 0.982, 0.076], [6.119, 7.119, 3.15], [1.778, 1.323, 4.068], [6.063, 2.74, 5.174], [4.09, 0.129, 2.868], [8.68, 6.332, 2.502], [4.282, 2.714, 3.068], [8.86, 4.049, 0.881], [7.908, 9.682, 9.826], [10.695, 8.967, 9.718], [2.006, 3.34, 1.653], [8.891, 7.433, 7.954], [3.897, 5.554, 2.124], [4.578, 5.373, 4.772], [10.244, 10.27, 4.337], [4.411, 3.734, 0.024], [6.811, 8.691, 6.336], [9.818, 1.838, 5.533], [4.833, 9.802, 8.058], [0.732, 3.816, 4.819], [2.155, 4.144, 9.533], [3.324, 3.217, 5.985], [8.687, 6.912, 0.031]], "Sn": [[1.544, 2.265, 5.832], [10.604, 7.124, 10.795], [0.029, 3.726, 1.378], [8.892, 2.921, 9.957], [5.734, 4.589, 9.696], [8.762, 9.474, 5.615], [3.62, 5.16, 6.588], [5.083, 7.34, 1.136], [2.849, 4.901, 0.465], [3.955, 8.018, 8.674], [8.211, 1.596, 6.755], [1.845, 2.13, 9.406], [9.596, 10.66, 9.212], [4.529, 0.233, 9.688], [4.865, 2.258, 6.902], [0.569, 7.37, 7.386], [2.571, 1.47, 2.274], [5.64, 1.21, 3.841], [9.613, 6.338, 4.331], [7.56, 7.752, 9.43], [0.138, 9.185, 2.771], [8.437, 5.487, 7.423], [5.822, 7.289, 5.177], [7.489, 10.621, 0.941], [1.512, 9.908, 10.745]]}}, "structure_relaxed_by_dft": {"cubic_cell_side_angstrom": 10.79, "positions_angstrom": {"Ga": [[7.582, 5.09, 1.716], [5.813, 10.248, 6.513], [0.712, 4.609, 8.374], [1.027, 10.119, 5.402], [7.188, 4.165, 4.915], [7.791, 7.992, 2.525]], "Ge": [[3.622, 9.276, 3.441], [10.082, 2.965, 4.266], [4.695, 4.439, 3.195]], "O": [[0.105, 2.792, 10.443], [7.106, 0.842, 2.639], [6.359, 1.133, 7.615], [4.641, 0.645, 5.572], [1.011, 2.882, 7.68], [10.068, 5.955, 6.241], [7.245, 5.888, 5.646], [6.863, 5.916, 8.642], [4.657, 8.883, 4.79], [2.876, 1.121, 0.153], [1.602, 0.462, 6.636], [6.484, 4.31, 3.069], [3.334, 9.414, 10.128], [1.734, 5.611, 7.018], [8.936, 10.44, 7.289], [3.661, 1.611, 8.465], [0.278, 7.285, 3.51], [5.844, 0.646, 0.173], [9.282, 1.74, 8.413], [2.208, 8.342, 7.786], [0.992, 8.249, 1.091], [0.806, 0.408, 9.381], [0.599, 6.388, 9.147], [4.568, 6.893, 6.952], [5.612, 8.008, 9.873], [10.714, 8.726, 6.157], [3.617, 8.35, 1.982], [9.617, 4.5, 8.733], [3.684, 6.546, 10.36], [7.929, 3.623, 6.624], [1.16, 10.733, 1.732], [6.563, 8.808, 1.38], [6.286, 5.762, 0.587], [9.062, 9.293, 1.877], [1.957, 9.267, 4.009], [7.0, 3.151, 9.586], [4.915, 4.143, 7.771], [8.392, 7.987, 4.362], [10.206, 2.348, 2.655], [8.93, 4.324, 4.123], [7.349, 0.235, 5.324], [0.778, 5.517, 0.924], [8.923, 0.979, 0.086], [6.115, 7.097, 3.149], [1.78, 1.3, 4.066], [6.045, 2.74, 5.162], [4.092, 0.129, 2.851], [8.694, 6.321, 2.487], [4.275, 2.707, 3.063], [8.851, 4.033, 0.891], [7.903, 9.673, 9.805], [10.671, 8.936, 9.682], [2.004, 3.338, 1.667], [8.916, 7.414, 7.945], [3.881, 5.558, 2.12], [4.561, 5.371, 4.767], [10.225, 10.26, 4.32], [4.402, 3.734, 0.036], [6.814, 8.655, 6.353], [9.798, 1.823, 5.533], [4.805, 9.786, 8.038], [0.732, 3.803, 4.792], [2.157, 4.142, 9.518], [3.307, 3.223, 5.971], [8.637, 6.906, 0.032]], "Sn": [[1.539, 2.252, 5.823], [10.559, 7.106, 0.012], [0.03, 3.713, 1.395], [8.882, 2.913, 9.953], [5.718, 4.59, 9.68], [8.752, 9.465, 5.602], [3.597, 5.158, 6.575], [5.074, 7.342, 1.121], [2.833, 4.904, 0.469], [3.934, 8.009, 8.661], [8.188, 1.589, 6.755], [1.845, 2.132, 9.395], [9.59, 10.649, 9.199], [4.528, 0.241, 9.67], [4.852, 2.265, 6.887], [0.509, 7.388, 7.432], [2.572, 1.469, 2.268], [5.629, 1.209, 3.837], [9.617, 6.319, 4.325], [7.543, 7.752, 9.387], [0.149, 9.172, 2.763], [8.421, 5.46, 7.409], [5.815, 7.268, 5.172], [7.489, 10.605, 0.939], [1.513, 9.877, 10.722]]}}, "run_times": ["r²SCAN response to a field in our DFT code, 4 runs (99 atoms): 27 to 32 s each on one H100."]}